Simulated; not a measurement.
{"material": "amorphous Si₅₄Al₂₉B₁₇ oxide", "family": "silicate glasses and oxynitrides", "design": {"base": "Si", "second": "B", "second_percent": 17, "third": "Al", "third_percent": 29, "fourth": null, "fourth_percent": 0, "nitrogen": 0}, "nominal_atomic_percent": {"Al": 10.47, "B": 6.14, "O": 63.9, "Si": 19.49}, "method": "One cell of this glass, which learned potentials quenched from the melt and DFT then relaxed. One cell's values scatter about the glass's. Springs kept the hot anions from pairing. So fast a quench leaves more disorder than a real glass has, and the composition may really crystallise or unmix. VASP then calculated the cells in r²SCAN+rVV10 at one k-point, without spin. A cell counts as relaxed if no force is over 0.15 eV/Å. A learned potential proposes how the ions follow a strain or a field, and directions in which it slides are pinned. That can leave one cell's modulus a fifth too high. The moduli are Voigt's averages, an upper bound. Neighbours are counted within 1.32 times the cation's usual distance to its three nearest anions, and their means are over the cations. The mean bond length averages each kind of bond's median. The formation energy is from the elements' crystals and molecules, whose runs had their own cutoff and k-meshes, with no correction. The electrons' responses are plain r²SCAN's. The spectrum is of independent electrons on a finer mesh, with the empty bands raised by HSE06's shift. Tauc's line is fitted where α is 30,000 to 200,000 per cm, and no gap is given where it ends well below the cells' lowest transitions. The index is at 633 nm, from ε∞ in a finite field, with that spectrum's dispersion.", "check_against_measurements": {"summary": "Against measurements on dense films and bulk glasses of oxides and oxynitrides, this method's mean error, and its root-mean-square error in a change, were: density 1% low and 5% (45 cases); Young's modulus 18% low and 21% (29 cases); index 1% high and 3% (34 cases); dielectric constant κ 3% low and 37% (76 cases); Tauc gap 13% low and 23% (31 cases, and 1 with no value). Over amorphous materials of all sorts, they were 1% high and 2% for 50 bond lengths, and 1% high and 13% for 53 coordination numbers. No formation energy or thermal conductivity was compared.", "properties": {"density": {"bar": "met", "least_change_taken_as_resolved": "12%"}, "Young's modulus": {"bar": "missed, with an error in a change of 21% (23% among films), against a bar of 11% and 64% for predicting no change", "least_change_taken_as_resolved": "26%"}, "refractive index": {"bar": "missed, with an error in a change of 4.1% among films, against a bar of 3.5% and 19% for predicting no change", "least_change_taken_as_resolved": "7%"}, "dielectric constant κ": {"bar": "missed, with an error in a change of 37% (45% among films), against a bar of 15% and 90% for predicting no change", "least_change_taken_as_resolved": "57%"}, "Tauc gap": {"bar": "missed, with an error in a change of 23%, against a bar of 9% and 39% for predicting no change", "least_change_taken_as_resolved": "26%"}, "mean bond length": {"bar": "missed, with an error in a change of 2.7% among films, against a bar of 2% and 22% for predicting no change", "least_change_taken_as_resolved": "4%"}, "mean coordination number": {"bar": "missed, with an error in a change of 13% (15% among films), against a bar of 10% and 69% for predicting no change", "least_change_taken_as_resolved": "17%"}}}, "atoms_in_the_cell": {"Al": 10, "B": 6, "O": 62, "Si": 19}, "density_g_per_cm3": 2.293, "youngs_modulus_gpa": 64.371, "mean_coordination": 3.914, "mean_bond_length_angstrom": 1.63, "formation_energy_ev_per_atom": -2.919, "static_dielectric_constant": 4.591, "refractive_index": 1.493, "tauc_gap_ev": 7.035, "bulk_modulus_gpa": 46.163, "shear_modulus_gpa": 25.391, "electronic_dielectric_constant": 2.203, "hse06_gap_between_levels_at_gamma_ev": 6.193, "failures": [], "structure_from_the_learned_potential": {"cubic_cell_side_angstrom": 11.062, "positions_angstrom": {"Al": [[2.849, 9.411, 7.258], [7.704, 10.198, 8.32], [6.888, 5.919, 6.409], [1.16, 10.585, 0.679], [6.493, 10.755, 0.425], [3.78, 4.148, 0.582], [3.811, 9.263, 10.158], [5.954, 2.73, 1.245], [5.364, 3.618, 4.231], [10.4, 10.838, 3.069]], "B": [[10.088, 1.532, 1.277], [6.755, 6.103, 4.144], [7.079, 1.733, 9.818], [10.395, 10.941, 9.403], [0.694, 2.069, 9.426], [9.834, 8.353, 4.482]], "O": [[6.336, 10.989, 2.121], [2.62, 0.175, 1.363], [9.649, 5.21, 10.589], [5.643, 4.49, 0.878], [7.405, 4.506, 7.197], [2.372, 5.021, 0.993], [4.618, 1.561, 9.29], [3.59, 10.299, 8.664], [9.343, 7.78, 1.076], [0.066, 9.572, 1.909], [5.293, 2.59, 5.583], [6.449, 0.44, 4.754], [7.571, 2.818, 9.225], [4.145, 8.325, 6.915], [9.61, 2.665, 0.618], [2.761, 3.564, 5.168], [9.914, 8.222, 5.824], [10.658, 10.788, 6.412], [4.213, 0.919, 3.316], [6.799, 1.623, 0.129], [5.303, 0.402, 7.145], [0.234, 10.099, 10.136], [10.795, 4.688, 1.754], [2.184, 9.066, 10.865], [1.982, 1.682, 9.68], [0.436, 3.411, 9.239], [10.231, 7.565, 3.492], [4.118, 4.187, 3.14], [6.091, 9.454, 8.431], [7.524, 6.819, 4.971], [4.178, 2.396, 1.129], [2.16, 2.516, 2.761], [3.071, 2.916, 7.624], [0.631, 0.266, 4.068], [10.32, 5.675, 8.211], [6.072, 5.105, 4.862], [3.653, 3.858, 9.972], [6.242, 6.915, 7.623], [0.225, 7.342, 10.039], [10.724, 1.18, 9.223], [4.468, 7.798, 9.523], [7.563, 9.437, 0.019], [7.5, 1.83, 6.777], [1.195, 1.714, 6.223], [9.386, 0.952, 2.296], [0.183, 0.97, 0.879], [1.587, 5.092, 3.432], [8.091, 4.563, 1.475], [0.877, 4.224, 6.807], [9.592, 3.198, 7.494], [8.751, 7.484, 9.615], [6.548, 6.22, 2.8], [6.873, 0.498, 9.201], [2.197, 10.338, 5.983], [6.254, 2.469, 2.98], [9.44, 9.743, 4.228], [9.278, 10.373, 9.002], [1.54, 8.696, 8.205], [8.077, 10.021, 6.649], [5.025, 10.461, 10.588], [6.999, 6.809, 0.347], [0.854, 7.046, 1.669]], "Si": [[10.809, 4.143, 7.947], [9.476, 9.817, 5.99], [5.212, 8.033, 8.082], [10.657, 7.984, 1.975], [8.123, 7.947, 11.061], [5.838, 0.823, 3.329], [3.334, 2.527, 9.165], [3.207, 1.425, 2.136], [7.994, 3.112, 7.63], [1.98, 3.086, 6.474], [1.149, 5.464, 1.912], [5.08, 0.043, 8.766], [10.004, 6.435, 9.591], [1.047, 8.68, 9.689], [9.569, 4.253, 0.82], [2.603, 3.852, 3.609], [0.977, 0.229, 5.633], [6.829, 5.579, 1.355], [6.099, 1.315, 6.106]]}}, "structure_relaxed_by_dft": {"cubic_cell_side_angstrom": 11.044, "positions_angstrom": {"Al": [[2.843, 9.399, 7.254], [7.691, 10.185, 8.303], [6.858, 5.901, 6.399], [1.152, 10.548, 0.687], [6.493, 10.749, 0.424], [3.791, 4.153, 0.573], [3.8, 9.249, 10.165], [5.965, 2.734, 1.253], [5.348, 3.62, 4.242], [10.38, 10.828, 3.055]], "B": [[10.046, 1.523, 1.273], [6.75, 6.112, 4.141], [7.079, 1.737, 9.8], [10.379, 10.916, 9.388], [0.696, 2.071, 9.41], [9.815, 8.322, 4.482]], "O": [[6.314, 10.982, 2.114], [2.613, 0.179, 1.343], [9.617, 5.199, 10.557], [5.635, 4.491, 0.88], [7.407, 4.488, 7.158], [2.381, 5.018, 0.986], [4.623, 1.558, 9.284], [3.58, 10.277, 8.667], [9.325, 7.751, 1.067], [0.059, 9.548, 1.916], [5.292, 2.582, 5.583], [6.428, 0.423, 4.753], [7.575, 2.818, 9.202], [4.139, 8.313, 6.915], [9.592, 2.656, 0.596], [2.768, 3.533, 5.143], [9.896, 8.206, 5.829], [10.638, 10.772, 6.405], [4.195, 0.931, 3.314], [6.8, 1.631, 0.13], [5.287, 0.391, 7.146], [0.235, 10.073, 10.125], [10.784, 4.674, 1.737], [2.174, 9.036, 10.861], [1.987, 1.694, 9.673], [0.429, 3.414, 9.221], [10.191, 7.534, 3.488], [4.12, 4.19, 3.133], [6.084, 9.435, 8.431], [7.517, 6.821, 4.981], [4.19, 2.399, 1.123], [2.152, 2.526, 2.727], [3.078, 2.901, 7.606], [0.623, 0.28, 4.059], [10.291, 5.666, 8.179], [6.047, 5.115, 4.86], [3.666, 3.867, 9.945], [6.234, 6.892, 7.626], [0.219, 7.317, 10.023], [10.714, 1.173, 9.207], [4.456, 7.787, 9.524], [7.564, 9.436, 0.028], [7.494, 1.807, 6.771], [1.178, 1.72, 6.227], [9.337, 0.957, 2.303], [0.154, 0.935, 0.886], [1.585, 5.092, 3.425], [8.077, 4.551, 1.465], [0.896, 4.23, 6.789], [9.593, 3.179, 7.458], [8.731, 7.482, 9.582], [6.566, 6.217, 2.795], [6.869, 0.495, 9.192], [2.193, 10.334, 5.983], [6.243, 2.473, 2.993], [9.431, 9.726, 4.223], [9.262, 10.343, 8.986], [1.533, 8.683, 8.191], [8.05, 10.01, 6.63], [5.02, 10.445, 10.582], [6.981, 6.805, 0.332], [0.853, 7.036, 1.662]], "Si": [[10.797, 4.139, 7.917], [9.454, 9.807, 5.976], [5.205, 8.012, 8.083], [10.631, 7.961, 1.976], [8.108, 7.941, 11.034], [5.823, 0.825, 3.331], [3.343, 2.528, 9.15], [3.203, 1.43, 2.115], [7.994, 3.101, 7.605], [1.988, 3.08, 6.458], [1.152, 5.457, 1.902], [5.079, 0.032, 8.772], [9.977, 6.421, 9.562], [1.044, 8.653, 9.677], [9.552, 4.243, 0.808], [2.602, 3.852, 3.591], [0.971, 0.24, 5.627], [6.822, 5.579, 1.347], [6.087, 1.299, 6.106]]}}, "run_times": ["melt and quench on the learned potential PET-MAD-S 1.6 (with VASP's single points, to correct its pressure), 6 runs (97 atoms): 4,519 to 4,938 s each on 4 vCPUs (Intel Xeon).", "r²SCAN+rVV10 relaxation in VASP, 6 runs (97 atoms): 233 to 867 s each on 16 vCPUs (AMD EPYC, Intel Xeon).", "r²SCAN response to a field in VASP, 4 runs (97 atoms): 610 to 1,433 s each on 16 vCPUs (AMD EPYC, Intel Xeon).", "r²SCAN+rVV10 force constants in VASP, 4 runs (97 atoms): 387 to 766 s each on 16 vCPUs (AMD EPYC).", "r²SCAN+rVV10 elastic constants in VASP, 6 runs (97 atoms): 587 to 1,064 s each on 16 vCPUs (AMD EPYC, Intel Xeon).", "HSE06 levels in VASP, 4 runs (97 atoms): 97 to 496 s each on 16 vCPUs (AMD EPYC).", "r²SCAN optical spectrum in VASP, 4 runs (97 atoms): 393 to 819 s each on 16 vCPUs (AMD EPYC).", "r²SCAN response to a field in VASP (again, by damped steps, as the Born charges had missed their sum rule), 2 runs (97 atoms): 1,692 to 2,587 s each on 16 vCPUs (AMD EPYC)."]}